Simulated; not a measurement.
{"formula": "CoTaTe2", "space_group": "P2_1/c", "property": "plasma frequency and Fermi velocity", "method": {"name": "r²SCAN+rVV10", "program": "The DFT code and BoltzTraP2 26.3.1", "known_error": "In our tests on 28 metals, its plasma frequencies missed the measured ones by 13% in the median and were mostly too high, most of all in the magnets Fe and FeSn, at 1.7 and 2.6 times the measured."}, "notes": ["BoltzTraP2 interpolated the bands from 1224 irreducible k-points. The sums over the Fermi surface are at 300 K, without spin–orbit coupling. The plasma frequency is Drude's, unscreened. All electrons are taken to have one mean free path λ, which isn't calculated. Correlations that make electrons heavier are left out.", "These are the figures of the magnetic order that is given, and can change much with that order.", "The remaining notes are on the crystal's structure and ground state.", "A real form can lie above another if it is made at high pressure or temperature. DFT can also misrank two forms, as r²SCAN puts rutile above anatase, and hcp Co above bcc.", "r²SCAN+rVV10 can give a metal moments that are too large, or that the real one lacks, and can choose the wrong order."], "caution": "Some of these results are doubtful; see the notes after them.", "structure": {"cell": {"a": 8.257, "b": 6.297, "c": 7.77, "beta": 115.24}, "sites": [["Co", "4e", 0.1028, 0.1518, 0.0594], ["Ta", "4e", 0.0154, 0.525, 0.8114], ["Te", "4e", 0.2276, 0.7442, 0.6453], ["Te", "4e", 0.3103, 0.25, 0.9055]], "relaxed_in": "r²SCAN+rVV10", "starting_structure": "a measured one from the Crystallography Open Database"}, "values": {"plasma_frequency_eV": 0.62, "rms_fermi_velocity_1e5_m_per_s": 1.38, "resistivity_times_mean_free_path_1e-16_ohm_m2": 191, "lowest_plasma_frequency_eV": 0.56, "highest_plasma_frequency_eV": 0.65, "resistivity_times_mean_free_path_along_best_axis_1e-16_ohm_m2": 173, "resistivity_times_mean_free_path_along_worst_axis_1e-16_ohm_m2": 222}, "ground_state": {"method": "r²SCAN+rVV10", "program": "dft", "energy_above_hull_meV_per_atom": 83, "magnetic_order": "antiferromagnetic"}, "notes_on_the_results": {"notes": ["The plasma frequency is 0.65 eV at 11° from a, 0.64 along b and 0.56 at 11° from the normal to the ab plane, with a root mean square of 0.62. On their own k-mesh, these sums have 0.17 states per eV and atom at the Fermi level.", "The resistivity times λ is 173 × 10⁻¹⁶ Ω m² at 3° from a, 186 along b and 222 at 3° from the normal to the ab plane, with a harmonic mean of 191.", "In this method it has few carriers, whose number rests on a slight overlap of the bands, so these figures are only rough.", "The remaining notes are on the crystal's structure and ground state.", "The crystal lies 83 meV per atom above another structure of this formula, one from Alexandria in space group P3m1.", "Against the structure on which the magnetic orders were first compared, the lowest one's relaxation strains the crystal by up to 1.5% and shifts atoms by up to 0.06 Å."]}, "run_times": {"this_property": ["r²SCAN+rVV10 single point with band energies, 9 runs (16 atoms, 256 k-points, spin-polarised): from 1.8 min (bands at 70 k-points) to 3.7 min (bands at 408 k-points) on 16 vCPUs (AMD EPYC), summing to 27 min.", "BoltzTraP2, band interpolation and Boltzmann transport, 4 runs (16 atoms, 14 bands): from 4 s (70 irreducible k-points) to 7 s (1,224 irreducible k-points) on 4 vCPUs (AMD EPYC), summing to 19 s.", "Together these used 7.1 vCPU-hours."]}}